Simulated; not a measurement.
{"formula": "KTl2UBr6", "space_group": "R3", "property": "relaxed structure and formation energy", "method": {"name": "r²SCAN+U (U = 1 eV on uranium)", "program": "dft", "known_error": "On oxides and halides of Ce and uranium in our tests, it missed measured formation enthalpies by 0.04 eV per atom on average."}, "notes": ["A learned potential took the relaxation's first steps, and DFT finished it. No distortion of lower symmetry was looked for, except any that an order of spins or orbitals brings, so the crystal may be unstable against one.", "The values with spin–orbit coupling rest on a further run, with no atom moved and the spins started along c. All the others leave it out.", "The hull is built from a list of measured and predicted phases of these elements, in the same method. Most of those were relaxed by a learned potential and then loosely by DFT, which in a few left the potential's cell as it was.", "The energies of the metals with a U, and of O₂, F₂ and Cl₂, each have a shift that is fitted to measured formation enthalpies.", "A label such as Tl1 counts that element's sites, in the structure's order.", "The formation energy is relative to bcc K, hcp Tl, uranium's fitted energy and solid Br₂.", "Our list of phases has no other structure of this formula, so none was compared.", "The moments on uranium are the spins alone, without the orbital moment, which opposes the spin and is usually as large or larger. The real moments on uranium, and their order, may be quite different, or they may vanish.", "Uranium has no stable isotope, so this crystal is radioactive.", "The formation energy isn't corrected for spin–orbit coupling.", "In our tests on UO₂, CeO₂ and CeF₃, the gap in r²SCAN+U was about 1 to 3 eV too narrow (against the measured gaps in Chen and Kaltsoyannis, J. Phys. Chem. C 126, 11426, 2022; Lukens et al., Chemical Science, 2023; and Itoh et al., Journal of Luminescence, 2009).", "With spin–orbit coupling a gap in r²SCAN+U is usually too narrow, so it needn't be nearer the real one than the gap without.", "r²SCAN+U can choose the wrong magnetic order, or give one to a crystal that really has none."], "caution": "Some of these results are doubtful; see the notes after them.", "values": {"formation_energy_eV_per_atom": -1.513, "energy_above_hull_meV_per_atom": 35, "band_gap_eV": 2.46, "gap_is_direct": false, "least_direct_gap_eV": 2.48, "density_g_per_cm3": 4.82, "volume_Å3_per_atom": 40.16, "magnetic_order": "ferromagnetic", "kind_of_order_is_decided_in_this_method": false, "net_moment_μB_per_formula_unit": 3.0, "band_gap_with_spin_orbit_eV": 1.82, "dimensions_of_bonding": 3, "is_polar": true, "nearest_neighbours_Å": {"U–Br": 2.92, "K–Br": 3.22, "Tl–Br": 3.32}, "neighbours": {"K": "6 Br (3 at 3.22 and 3 at 3.31 Å) [KBr₆ octahedron, angles 85 to 102°]", "Tl1": "6 Br (3 at 3.32 and 3 at 3.39 Å) [TlBr₆ octahedron, angles 74 to 109°]", "Tl2": "6 Br (3 at 3.36 and 3 at 3.38 Å) [TlBr₆ octahedron, angles 72 to 111°]", "U": "6 Br (3 at 2.92 and 3 at 2.94 Å) [UBr₆ octahedron, angles 84 to 95°]", "Br1": "1 U at 2.94 Å, 1 K at 3.22 Å and 2 Tl at 3.32 and 3.36 Å", "Br2": "1 U at 2.92 Å, 1 K at 3.31 Å and 2 Tl at 3.38 and 3.39 Å"}, "lowest_mixture_of_other_formulas": [{"formula": "Tl2UBr5", "space_group": "Pnma", "share_of_atoms": 0.4, "formation_energy_eV_per_atom": -1.438, "structure_is_from": "Alexandria"}, {"formula": "K2UBr5", "space_group": "Pnma", "share_of_atoms": 0.4, "formation_energy_eV_per_atom": -1.945, "structure_is_from": "the Materials Project"}, {"formula": "TlBr", "space_group": "Cmcm", "share_of_atoms": 0.2, "formation_energy_eV_per_atom": -0.975, "structure_is_from": "the Materials Project"}], "energy_above_that_mixture_meV_per_atom": 35}, "structure": {"cell": {"a": 8.217, "c": 20.606}, "sites": [["K", "3a", 0, 0, 0], ["Tl", "3a", 0, 0, 0.2087], ["Tl", "3a", 0, 0, 0.7178], ["U", "3a", 0, 0, 0.508], ["Br", "9b", 0.0192, 0.7329, 0.5981], ["Br", "9b", 0.0613, 0.3385, 0.101]], "relaxed_in": "r²SCAN+U (U = 1 eV on uranium)", "before_relaxation": {"source": "a calculated one from the Alexandria database", "space_group": "R3", "cell": {"a": 8.217, "c": 21.182}, "sites": [["K", "3a", 0, 0, 0], ["Tl", "3a", 0, 0, 0.2053], ["Tl", "3a", 0, 0, 0.7123], ["U", "3a", 0, 0, 0.5071], ["Br", "9b", 0.0212, 0.7342, 0.594], ["Br", "9b", 0.0604, 0.3432, 0.1013]]}}, "notes_on_the_results": {"notes": ["Through its 6 Br, Tl1 shares edges with 3 U, and corners with 6 Tl (Tl–Br–Tl 116 to 127°). Through its 6 Br, Tl2 shares a face with 1 U, and corners with 6 Tl (Tl–Br–Tl 116 to 127°) and 3 U. Through its 6 Br, U shares a face with 1 Tl, edges with 3 Tl, and corners with 3 Tl. That count leaves out K.", "The magnetic order is undecided, since the lowest states are too close to rank with confidence. The spins lie 8.2 Å or more apart and hardly couple, so they would be paramagnetic at all but the lowest temperatures.", "The gap depends on the order: in r²SCAN+U and on the same k-points, another state, with opposed spins and no net moment, has a gap that is 0.08 eV wider.", "Occupations of the f shells' natural orbitals, out of 1 for each spin, with U = 1 eV on uranium: U, majority 1.00 × 3, 0.04 × 3, 0.00 and minority 0.03 × 3, 0.01 × 3, 0.00. These 5f orbitals are found without spin–orbit coupling, which would mix them, so the real states are combinations of them.", "The electrons with a U may settle in several states, and this is the lowest that a search found in this cell.", "The band gap is indirect, from Γ to the zone-boundary point k = (0.5, 0, 0.5). Both edges of the gap belong to the majority spin. The least direct gap within one spin lies at the zone-boundary point k = (0.5, 0, 0.5). Here k is in the reciprocal axes of the conventional cell."]}, "run_times": {"relaxation_and_ground_state": ["The learned potential PET-OMat, first guess at the structure, which DFT may not use (10 atoms): 11 s on 4 vCPUs (AMD EPYC).", "r²SCAN+U single point, 8 runs: from 16 s (10 atoms, 16 k-points, spin-polarised, light settings) to 3.6 min (10 atoms, 3×3×3 k-mesh, spin-polarised) on 4 vCPUs (Intel Xeon), summing to 7.9 min.", "r²SCAN+U single point, 2 runs (20 atoms, 16 k-points, spin-polarised, light settings): 32 to 56 s each on 16 vCPUs (Intel Xeon).", "r²SCAN+U search for the lowest filling of the orbitals, 2 runs (10 atoms, 9 k-points, spin-polarised, light settings): 24 s to 4.0 min each on 4 vCPUs (Intel Xeon).", "r²SCAN+U relaxation, 4 runs (spin-polarised): from 1.7 min (10 atoms, 100 k-points, 2 steps) to 8.9 min (20 atoms, 64 k-points, 2 steps) on 16 vCPUs (Intel Xeon), summing to 16 min.", "r²SCAN+U single point with band energies, 2 runs (10 atoms, 128 k-points, spin-polarised): 49 s (bands at 43 k-points) and 68 s (bands at 26 k-points) on 16 vCPUs (Intel Xeon).", "r²SCAN+U single point with band energies (10 atoms, 16 k-points, bands at 13 k-points, spin-polarised): 78 s on 4 vCPUs (Intel Xeon).", "r²SCAN+U+SOC single point with band energies, 2 runs (10 atoms, 16 k-points): 94 s (bands at 13 k-points) and 5.5 min (with a search for the band edges over many further k-points) on 16 vCPUs (Intel Xeon).", "Together these used 7.9 vCPU-hours."]}}